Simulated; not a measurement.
{"material": "A free film of antipolar orthorhombic (Pbca) HfO2 with (100) faces, 6 layers of cations thick, at its crystal's own lattice, with 2 × (O added as a peroxide) on each face of the cell", "series": ["A free film of antipolar orthorhombic (Pbca) HfO2 with (100) faces, 6 layers of cations thick, at its crystal's own lattice, with both faces ended alike. What changes is the ending.", "A free film of HfO2 with faces that come from the fluorite cube's {100}, 6 layers of cations thick, at its crystal's own lattice, with 2 × (O added as a peroxide) on each face of the cell. What changes is the phase and its face.", "A free film of antipolar orthorhombic (Pbca) HfO2 with (100) faces, 6 layers of cations thick, at its crystal's own lattice, with n × (O added as a peroxide) on each face of the cell. What changes is the number n.", "A free film of a compound in the phase antipolar orthorhombic (Pbca) with (100) faces, 6 layers of cations thick, at its crystal's own lattice, with 2 × (O added as a peroxide) on each face of the cell. What changes is the compound."], "method": "Plane-wave PAW DFT in VASP 6.6.1, with static nuclei and a 600 eV cutoff, on a neutral periodic film of Hf12O28 with 14 Å of vacuum and a dipole correction. It was cut from the crystal's r²SCAN+rVV10 structure (indexed on a cell of 9.976, 5.215 and 5.042 Å at 90.0°, 90.0° and 90.0°), with a face of 5.042 × 5.215 Å at 90.0°. Energies are on a 2×2 k-mesh that is shifted off Γ. Levels are on a 2×2 one with Γ, which can miss a band's edge, and so are HSE06's energies, as differences from r²SCAN+rVV10's. One-shot HSE06 is HSE06's energy and levels on r²SCAN+rVV10's orbitals, without self-consistency. There is no vibrational energy, substrate or electrode. The learned potential PET-MAD, with an electrostatic term of ours, relaxed 602 arrangements of a face on 2 cuts of the crystal, with the inside held, and then 57 whole films. It also relaxed 2 starts made from the forms that like films take at another thickness or strain, in a smaller cell or in a like compound. With steps from PET-MAD, r²SCAN+rVV10 relaxed 2 structures, and this is the lowest that keeps the phase. The others ended +0.10 eV from it. No larger cell was searched, and no other phase unless this film or a like one fell into it. Every atom was free, with no symmetry. The other functionals' values are single points on that structure and on its crystal's. By our own marks, a film keeps its phase if at most a twentieth of its middle layers' bonds break, as few are new, and as vectors they lie within 0.35 Å of the crystal's on average. A bond that moves by over 1.2 Å counts as broken.", "known_errors": ["We have no measured energy for this sort of ending.", "The crystals' ionisation energies in HSE06, one-shot or self-consistent, against 9 from photoemission on oxides and GaN: 7% off on average (our mark is 10%), and 3 are too large in size; the changes between them are 71% off (mark 50%), and 24 of 27 go the right way. This missed our marks.", "A search with twice the effort, from another seed, found a lower form, by over 0.02 J/m², in 3 of 34 films with an ending or moved ions that keep their phase. The largest gain was 0.09 J/m², or 8% of their mean surface energy.", "The records give the forms so found, but a film with no such start may have missed as much.", "In PBEsol, Quantum ESPRESSO's energies for each area differ from VASP's by 1.1% on average, in 82 of our bare films.", "On average over the 348 of our bare HfO2 films that had both, one-shot HSE06 differs from self-consistent HSE06 by 0.3% in the energy for each area, +0.05 eV (+0.6%) in the ionisation energy and +0.13 eV (+2.5%) in the gap.", "Another code, our DFT code, with its own PAW files, puts the polar, antipolar and tetragonal crystals' r²SCAN+rVV10 energies over the monoclinic's within 2.1 meV per cation of VASP's, and within 3.5%."], "doubts": ["Some of these results are doubtful; see the notes after them."], "thickness_at_the_crystal's_density_nm": 1.5, "r²SCAN+rVV10_phase": "Of the 40 bonds that its middle has as cut, it has broken 0, and it has made 0 new. As vectors they lie 0.05 Å from the crystal's. The coordination there is 6.8. So it keeps its phase.", "energies": {"about": "The film's energy over that of its crystal and the gases, for the area of its two faces, so it's their mean. The cell takes up 2 O2, as free molecules at 0 K.", "surface_energy_J_per_m2": {"r²SCAN+rVV10": 2.421, "r²SCAN": 2.292, "PBEsol": 2.015, "LDA": 1.902, "one-shot HSE06": 2.331, "HSE06": 2.318, "spread_as_percent_of_the_main_value": 21}, "the_compound's_usual_phase": "monoclinic (P2₁/c)", "the_film's_energy_over_that_phase's_crystal_and_the_gases_meV_per_cation": {"r²SCAN+rVV10": 686.3, "r²SCAN": 671.1, "PBEsol": 593.5, "LDA": 549.1, "one-shot HSE06": 694.6, "HSE06": 692.0}, "its_own_crystal's_part_of_that_meV_per_cation": {"r²SCAN+rVV10": 24.0, "r²SCAN": 44.1, "PBEsol": 42.3, "LDA": 28.9, "one-shot HSE06": 56.9, "HSE06": 57.8}, "coverage": "7.61 × (O added as a peroxide) per nm²", "energy_of_the_change_from_the_bare_film_eV": {"for": "each (O added as a peroxide)", "r²SCAN+rVV10": 0.042, "r²SCAN": 0.148, "PBEsol": 0.055, "LDA": -0.219, "one-shot HSE06": 0.306, "HSE06": 0.302, "methods_agree_on_the_sign": "no"}}, "r²SCAN+rVV10_stress": {"about": "The film's stress beyond its crystal's, as the mean of its two faces. It's positive where a face would shrink, and x is along the cell's first axis."}, "levels_eV": {"about_the_edges": "Against the vacuum beside each face. The film's own edges are its last filled and first empty levels, wherever in the film they lie. The crystal's edges are those of the bulk, placed by the mean potential at the middle layers' cations, so they leave out surface states and confinement.", "the_film's_own_edges": {"r²SCAN+rVV10": {"top": {"ionisation_energy": 6.72, "electron_affinity": 3.72}, "bottom": {"ionisation_energy": 8.04, "electron_affinity": 5.04}, "gap": 3.0}, "one-shot HSE06": {"top": {"ionisation_energy": 7.49, "electron_affinity": 3.09}, "bottom": {"ionisation_energy": 8.82, "electron_affinity": 4.42}, "gap": 4.4}, "HSE06": {"top": {"ionisation_energy": 7.39, "electron_affinity": 3.17}, "bottom": {"ionisation_energy": 8.86, "electron_affinity": 4.64}, "gap": 4.22}}, "the_crystal's_edges": {"r²SCAN+rVV10": {"top": {"ionisation_energy": 8.39, "electron_affinity": 3.47}, "bottom": {"ionisation_energy": 9.71, "electron_affinity": 4.79}, "gap": 4.92}, "one-shot HSE06": {"top": {"ionisation_energy": 9.15, "electron_affinity": 2.97}, "bottom": {"ionisation_energy": 10.47, "electron_affinity": 4.29}, "gap": 6.18}, "HSE06": {"top": {"ionisation_energy": 9.17, "electron_affinity": 3.08}, "bottom": {"ionisation_energy": 10.63, "electron_affinity": 4.55}, "gap": 6.09}}, "change_in_the_crystal's_ionisation_energy_from_the_bare_film_as_the_faces'_mean": {"r²SCAN+rVV10": 1.07, "one-shot HSE06": 1.07, "HSE06": 1.17, "methods_agree_on_the_sign": "yes"}, "a_triplet's_energy_over_this_state_in_r²SCAN+rVV10": "about 3.3. "}, "r²SCAN+rVV10_structure": {"about": "Coordinations are Hoppe's effective ones, with their weighted bond lengths. An anion's charge is Bader's, with its hydrogens'. A face's anions are those down to 1.2 Å under its outer layer of cations.", "space_group_within_0.05_A": "P1", "its_cut_leaves_two_like_faces": true, "the_crystal": {"coordination": 6.9, "bond_A": 2.132, "bader_charge_e": 2.66, "anions": ["8 O on 3 cations at 2.10 Å, -1.32 e"]}, "layers_of_cations_from_the_top": {"coordination": [7.4, 6.5, 6.8, 6.9, 6.7, 6.5], "bond_A": [2.224, 2.12, 2.127, 2.132, 2.13, 2.1], "bader_charge_e": [2.66, 2.66, 2.66, 2.66, 2.66, 2.58]}, "spacings_between_them_A": [2.42, 2.68, 2.31, 2.688, 2.341], "their_changes_from_the_crystal's_percent": [5.2, -0.3, 0.4, 0.0, 1.8], "each_face's_anions_and_any_foreign_ones_inside": {"top": ["2 O on 4 cations at 2.17 Å, -1.29 e", "4 O of a peroxide on 2 cations at 2.32 Å, -0.69 e"], "bottom": ["2 O of a peroxide on 1 cation at 1.96 Å, -0.59 e", "2 O of a peroxide on 2 cations at 2.13 Å, -0.65 e"]}, "cell_A": [[5.042, 0.0, 0.0], [0.0, 5.215, 0.0], [0.0, 0.0, 29.0]], "fractional_positions": {"O": "0.8463 0.3868 0.7578; 0.3464 0.1158 0.7578; 0.6382 0.5883 0.7575; 0.1382 0.9144 0.7575; 0.9828 0.7141 0.6857; 0.4827 0.7882 0.6857; 0.9944 0.2255 0.6787; 0.4942 0.2772 0.6786; 0.8712 0.8725 0.6078; 0.3720 0.6312 0.6073; 0.3824 0.1345 0.5826; 0.8831 0.3690 0.5826; 0.0021 0.7620 0.5166; 0.5038 0.7412 0.5159; 0.9964 0.2382 0.5011; 0.4975 0.2612 0.5008; 0.1313 0.6236 0.4373; 0.6177 0.8681 0.4341; 0.1233 0.1306 0.4090; 0.6316 0.3749 0.4089; 0.0036 0.7416 0.3487; 0.5018 0.7360 0.3345; 0.5066 0.2247 0.3312; 0.0100 0.2559 0.3272; 0.8869 0.8543 0.2603; 0.0993 0.6518 0.2577; 0.5735 0.3562 0.2439; 0.3977 0.1465 0.2422", "Hf": "0.2485 0.4911 0.7243; 0.7485 0.0115 0.7243; 0.2312 0.9749 0.6408; 0.7311 0.5278 0.6408; 0.7451 0.0342 0.5486; 0.2460 0.4680 0.5482; 0.7563 0.5328 0.4688; 0.2535 0.9650 0.4688; 0.2633 0.4643 0.3764; 0.7591 0.0261 0.3757; 0.2404 0.9719 0.2958; 0.7643 0.5154 0.2949"}}, "notes_on_the_results": {"doubts": ["The bare film that its change counts from is only metastable, 0.37 J/m² over one that has left the phase, in r²SCAN+rVV10."]}, "run_times": ["a crystal's r²SCAN+rVV10 relaxation in VASP, with steps from PET-MAD, 2 runs (12 to 24 atoms): 473 to 482 s each on 16 vCPUs (AMD EPYC).", "a search of the faces with the learned potential PET-MAD, 7 runs (36 to 40 atoms): 123 to 278 s each on 16 vCPUs (AMD EPYC, Intel Xeon).", "a film's r²SCAN+rVV10 relaxation in VASP, with steps from PET-MAD, 9 runs (36 to 40 atoms): 342 to 1,801 s each on 16 vCPUs (AMD EPYC).", "relaxations with the learned potential PET-MAD, 10 runs (36 to 40 atoms): 22 to 121 s each on 8 vCPUs (AMD EPYC, Intel Xeon).", "a film's single points in VASP, in r²SCAN+rVV10, r²SCAN, PBEsol and the LDA, with Bader's charges by critic2, 2 runs (36 to 40 atoms): 494 to 731 s each on 16 vCPUs (AMD EPYC).", "a film's r²SCAN+rVV10 single point in VASP, as a triplet (40 atoms): 1,755 s on 16 vCPUs (AMD EPYC).", "a film's one-shot HSE06 single point in VASP, after one in r²SCAN+rVV10, 2 runs (36 to 40 atoms): 306 to 411 s each on 16 vCPUs (AMD EPYC).", "a film's HSE06 single point in VASP, after one in r²SCAN+rVV10, 2 runs (36 to 40 atoms): 1,150 to 2,313 s each on 32 vCPUs (AMD EPYC, Intel Xeon).", "a crystal's single points in VASP, in r²SCAN+rVV10, r²SCAN, PBEsol and the LDA, with Bader's charges by critic2 (24 atoms): 301 s on 8 vCPUs (AMD EPYC).", "a crystal's one-shot HSE06 single point in VASP, after one in r²SCAN+rVV10, 2 runs (24 atoms): 127 to 238 s each on 16 vCPUs (AMD EPYC, Intel Xeon).", "a crystal's HSE06 single point in VASP, after one in r²SCAN+rVV10, 3 runs (12 to 24 atoms): 583 to 3,796 s each on 32 vCPUs (AMD EPYC).", "a crystal's single points in VASP, in r²SCAN+rVV10, r²SCAN, PBEsol and the LDA, with Bader's charges by critic2, 2 runs (12 to 24 atoms): 176 to 325 s each on 16 vCPUs (AMD EPYC).", "a crystal's one-shot HSE06 single point in VASP, after one in r²SCAN+rVV10 (12 atoms): 135 s on 8 vCPUs (AMD EPYC).", "a molecule's r²SCAN+rVV10 relaxation in VASP, with steps from PET-MAD, and its single points in the other functionals (2 atoms): 832 s on 16 vCPUs (AMD EPYC)."]}